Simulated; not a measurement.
{"title": "A matched pair for the selective deposition of Ru: Ru(dmbd)(CO)₃, with BuSH as the inhibitor, on Ru(0001) and on Si₃N₄", "precursor": "Ru(dmbd)(CO)₃ [tricarbonyl(2,3-dimethylbutadiene)ruthenium]", "inhibitor": "BuSH [butanethiol]", "co-reactant": "H₂ [hydrogen]", "series": ["Selective deposition: each precursor, after BuSH [butanethiol], on two surfaces. The first is bare Ru(0001), and the second is amorphous Si₃N₄ with 4.3 NH₂ and 4.3 NH per nm²", "Selective deposition: Ru(dmbd)(CO)₃ [tricarbonyl(2,3-dimethylbutadiene)ruthenium], after each inhibitor, on two surfaces. The first is bare Ru(0001), and the second is amorphous Si₃N₄ with 4.3 NH₂ and 4.3 NH per nm²"], "method": "Plane-wave PAW DFT, on periodic slabs. Learned potentials quenched any glass and proposed the poses and paths, and r²SCAN+rVV10 refined the lowest, so it gives the structures, bond lengths and charges. The other functionals' energies are single points on those structures, with hybrids only where the slab has a gap. A lower pose or path may exist, and only a few sorts of first reaction were searched. On a layer those were up to three sorts at what is left of the surface, and one attack on the inhibitor.", "known_errors": "Such calculations failed our test of whether they predict a measured selectivity. A kinetic rule, which we fixed beforehand, turned their energies into a call of growth on one surface, on the other, or with no selectivity. It was right for 22 of 50 published cases (44%), where always saying “no selectivity” is right for 25. Of the 25 selective cases it got 6 and had 3 backwards, and it called 9 of the other 25 selective. Where all the functionals agreed it was right for 19 of 38. On 24 further cases it got 11, as does that same guess. This tests the slabs, the energies and that rule together, and says nothing of any one energy's accuracy. The simpler comparisons of rates that are given here weren't tested themselves, and neither they nor the methods' agreement should be read as a forecast of whether or where a film grows. Each surface is one small, ideal patch, which is taken to stay as it is. A rate is that of the most reactive site that was found, however scarce, so a face with few such sites can seem as reactive as one with many. Steps, grain boundaries, dirt, later reactions, the precursor's decomposition in the gas and the growth of nuclei are left out, so a ratio of first steps' rates isn't a film's selectivity. This method's transition states missed our check against measurements: r²SCAN+rVV10 put 18 of 19, mostly of small molecules on silicon and metals, lower against the gas than experiments do, and was off by 0.38 eV on average (76% of their mean size, or 3.7 decades in a rate at 250 °C), and rev-vdW-DF2 by 0.30 eV (59%). A second check judged r²SCAN+rVV10's mean errors by pass marks that we fixed beforehand. Its measurements are mostly of small molecules, and its desorptions mostly of weakly bound ones, near 200 K. The 55 free-energy barriers to desorption from metals were 22% off, mostly too high, which passes, but is no better than guessing one value for all (rev-vdW-DF2 was 30% off, mostly too low, and misses). Without Au and Ag r²SCAN+rVV10's error is 32%, which would miss. The 31 on bare oxides and graphite were 18% off, which passes (rev-vdW-DF2 was 29% off, and misses). The 20 prefactors of desorption were 1.5 decades off, mostly too high, which only just passes, but is no better than guessing one value for all. The 16 free-energy barriers to a first reaction on metals were 26% off, mostly too low, which misses (rev-vdW-DF2 was 26% off, mostly too low, and misses). The 14 free-energy barriers to a layer's decomposition on metals were 51% off, mostly too high, which misses, and is no better than guessing one value for all (rev-vdW-DF2 was 50% off, and misses). The worst was four times too high, in a perfect layer that left its fragments no free site, and 3 more layers gave no value. The 10 chances that a precursor reacts at a collision were 4.2 decades off, too high in 8, which misses, and is no better than guessing one value for all (rev-vdW-DF2 was 4.0 decades off, too high in 8, and misses). About half of those references are our estimates from the dose that saturates a face, whereas the calculation is for its best site. The 12 chances that H₂ or CH₄ reacts at a collision with a metal were 1.6 decades off, too high in 12, which passes (rev-vdW-DF2 was 1.0 decades off, too high in 10, and passes). The 43 full layers' densities were 27% off, which misses. On metals the outcome was right for 42 of 43 molecules that react on heating, and 18 of 27 that leave whole, which misses. Another 5 of its slowest cases hadn't ended. No rate was checked for a precursor of Mo, Ru or Hf, on a native oxide, or for any precursor on a layer. The Si₃N₄ slab isn't in its lowest form. The values here count from the slab as it was prepared, unless they say otherwise.", "definitions": "Energies are electronic ones, in eV, with no zero-point term. A binding energy, a top and a reaction energy count from the surface and the molecule apart, and are negative where they lie lower. A reaction's top is its highest saddle, or what stands in for one, and its products may lie higher still. Its barrier is that top above the whole molecule's bound state, as it's given. No barrier was searched between that state and the gas or a path's start, so the desorption barrier is taken as the binding's size. A reaction's values are those of the site where its path was followed, and its product may lie lower at another. A table of the fastest reaction's rates takes each method's own fastest at each temperature. But on a layer each reaction's way in from the gas was followed too, and gives the top where it's the harder step. A layer's loss counts from the intact layer, with any co-reactant apart. It's that of one of the better-held molecules, so a weaker one may go sooner, and the last ones later. A method that has no value for it is given r²SCAN+rVV10's in the fates. Those and the uptakes are a freshly dosed layer's, before any co-reactant. A star marks what is bound to the surface, and ·H a molecule or ligand that has taken up a hydrogen.", "rates": {"about": "Rates are by transition-state theory, from each named method's energies on r²SCAN+rVV10's structures, with a value for each temperature. The spread is the range of the methods' logarithms. rev-vdW-DF2 and optB88-vdW are close kin, so their agreement shows little. Gases are ideal, with their translation, rigid rotation, symmetry number and spin. Calculated vibrations are r²SCAN+rVV10's harmonic ones, of the whole molecule and of the surface's light atoms that it engages. A small imaginary one counts as real, and any under 50 cm⁻¹ is raised to that. Estimated vibrations come from a rule of ours, which turns a gas's rigid motions into soft vibrations and is fitted to calculated ones, so their prefactors are only typical ones. On 919 calculated states, most of them outside that fit, it misses the free energy's thermal part by 12% on average (about 13-fold in a rate at 280 °C), and by far more with bulky ligands, so it's shifted to match a like calculated state where there is one. For a bulky precursor that is bonded or reacting on an insulator's layer, that shift instead comes from fits of ours to how tightly its structure is held, made on about 4,000 calculated states. With each face left out in turn, they miss those states' thermal part by 5% on average (about threefold in a rate at 250 °C). They're less sure in the most crowded states, and at a top that is no saddle. On a conductor's layer the same fits are used, and are less sure, since they were made on insulators. They're corrected there by half of their mean miss on the clean face, for that precursor or else for others. Every site is taken to cover 0.2 nm², to match the calculated one, to ignore its neighbours and to trap each molecule that strikes it while it's empty. Desorption follows from that by detailed balance. “At once” marks a constant over kT/h, about 10¹³ s⁻¹, where this theory fails and no spread is given. A reaction's rate is how fast an unreacted site is converted for good, if that were its only reaction. A product can fall back until its by-product leaves, or until a further step uses it up, which is assumed to take a second. Only the time that a site spends unreacted is counted, so a rate can exceed that step's. A reaction with no barrier, whose product lies below the bound molecule, is taken straight from the gas, with no wait as that molecule, so its rate is an upper limit. A layer's group that leaves as a molecule counts as lost only once it's in the gas. An H atom that splits off an arriving molecule on a metal is assumed not to return. The rate includes the wait for a molecule, so it can't exceed the collisions, and methods that all reach that limit may still differ on the barrier. Tunnelling, other conformers and a weakly bound molecule's free gliding are left out, so the spread isn't the whole error. These are single steps on an ideal face, and not rates of growth.", "celsius": [150, 250, 350], "pressures_Pa": {"precursor": 10, "inhibitor": 100, "co-reactant": 100}}, "surfaces": {"Ru(0001)": {"is": "bare Ru(0001)", "work_function_eV": {"r²SCAN+rVV10": 5.15}}, "Si₃N₄": {"is": "amorphous Si₃N₄ with 4.3 NH₂ and 4.3 NH per nm²", "note": "This is one patch of 1.2 nm² of one glass, whose sites differ from each other and from other patches'. Its top has tetrahedra that share an edge, which may be unusually reactive.", "slab's_band_edges_from_the_vacuum_eV": {"r²SCAN+rVV10": {"highest_filled": -4.53, "lowest_empty": -0.76}, "HSE06-D3(BJ)": {"highest_filled": -5.15, "lowest_empty": -0.75}}}}, "precursor_on_the_clean_surfaces": {"Ru(0001)": {"whole_molecule": {"held_by": "9 bonds between its C and the face's Ru, 3 bonds between its O and the face's Ru and 3 bonds between its Ru and the face's Ru", "shortest_distances_Å": {"its C to the face's Ru": 2.13, "its O to the face's Ru": 2.13, "its Ru to the face's Ru": 2.76}, "its_most_stretched_bond": "C–O, by 9%", "bader_charge_of_the_bound_molecule_e": -1.48, "binding_energy_eV": {"r²SCAN+rVV10": -4.14, "rev-vdW-DF2": -3.49, "optB88-vdW": -3.22, "spread": "0.92 eV (22%)"}, "vibrations": "calculated", "desorption": {"log10_prefactor_per_second_at_250_C": 20.8, "log10_rate_constant_per_second": {"r²SCAN+rVV10": [-28.4, -19.0, -12.6], "rev-vdW-DF2": [-20.7, -12.7, -7.4], "optB88-vdW": [-17.4, -10.1, -5.1], "spread": [11.0, 8.9, 7.5]}}}, "fastest_reaction_by_r²SCAN+rVV10_at_250_C": {"equation": "Ru(dmbd)(CO)₃ → Ru(dmbd)(CO)₂* + CO*", "doubts": ["Some of these results are doubtful; see the notes after them."], "sort": "scission of its Ru–CO bond", "bader_charge_of_the_gas's_atoms_at_its_end_e": -1.04, "vibrations": "calculated", "notes_on_the_results": {"doubts": ["No barrier was found on the path to its product, so its rate is an upper limit.", "Its reaction energy is that of a lower form of the product, to which no way was calculated."]}}, "other_reactions": [{"equation": "Ru(dmbd)(CO)₃ → C₉H₉O₃Ru* + H*, by C–H scission", "doubts": ["Some of these results are doubtful; see the notes after them."], "notes_on_the_results": {"doubts": ["In its product's settled form a further bond (Ru–C) is 43% longer than in the gas, and so has all but parted.", "Its reaction energy is that of a lower form of the product, to which no way was calculated."]}}]}, "Si₃N₄": {"cell": "1.16 nm², 105 atoms before the gas, 1×1 k-points and 540 eV", "doubts": ["Some of these results are doubtful; see the notes after them."], "whole_molecule": {"held_by": "no bond or hydrogen bond, going by distances", "shortest_distances_Å": {"its C to the face's H": 2.4}, "bader_charge_of_the_bound_molecule_e": -0.02, "binding_energy_eV": {"r²SCAN+rVV10": -0.78, "rev-vdW-DF2": -0.67, "optB88-vdW": -0.92, "HSE06-D3(BJ)": -0.88, "ωB97M-V": -0.84, "spread": "0.25 eV (32%)"}, "vibrations": "calculated", "desorption": {"log10_prefactor_per_second_at_250_C": 17.9, "log10_rate_constant_per_second": {"r²SCAN+rVV10": [9.8, 11.4, 12.4], "rev-vdW-DF2": [11.2, 12.5, "at once"], "optB88-vdW": [8.2, 10.1, 11.3], "HSE06-D3(BJ)": [8.6, 10.4, 11.6], "ωB97M-V": [9.1, 10.8, 11.9], "spread": [3.0, 2.4, null]}}}, "fastest_reaction_by_r²SCAN+rVV10_at_250_C": {"equation": "Ru(dmbd)(CO)₃ → Ru(dmbd)(CO)₂* + CO", "sort": "loss of its CO to the gas", "lengths_at_its_top_Å": {"Ru–C, parting": 1.86, "Ru–N, forming": 2.95}, "reaction_energy_with_the_by_product_in_the_gas_eV": {"r²SCAN+rVV10": 0.2, "rev-vdW-DF2": 0.27, "optB88-vdW": 0.02, "HSE06-D3(BJ)": 0.03, "ωB97M-V": -0.07, "spread": "0.34 eV (170%)"}, "desorption_barrier_of_the_by_product_eV": {"r²SCAN+rVV10": 0.16, "rev-vdW-DF2": 0.13, "optB88-vdW": 0.21, "HSE06-D3(BJ)": 0.18, "ωB97M-V": 0.16, "spread": "0.08 eV (50%)"}, "vibrations": "calculated", "log10_prefactor_per_second_at_250_C": 13.6}, "other_reactions": [{"equation": "Ru(dmbd)(CO)₃ → RuC₉H₁₀O₃(NH₂)*, with what it took from the face in brackets"}, {"equation": "N–H* + Ru(dmbd)(CO)₃ → N–Ru(CO)₃(dmbd·H)*", "notes_on_the_results": {"doubts": ["At 250 °C its product mostly falls back.", "A path with a saddle 0.88 eV lower was passed over, for its poorer product or its other stages."]}}], "notes_on_the_results": {"doubts": ["D3's coefficients for Ru switch near these structures, by a step of about 0.09 eV for each such atom, so HSE06-D3(BJ)'s values are less sure."]}}}, "inhibitor_on_the_clean_surfaces": {"Ru(0001)": {"whole_molecule": {"held_by": "2 bonds between its S and the face's Ru", "shortest_distances_Å": {"its S to the face's Ru": 2.3}, "bader_charge_of_the_bound_molecule_e": -0.01, "binding_energy_eV": {"r²SCAN+rVV10": -2.08, "rev-vdW-DF2": -1.77, "optB88-vdW": -1.71, "spread": "0.37 eV (18%)"}, "vibrations": "calculated", "desorption": {"log10_prefactor_per_second_at_250_C": 18.3, "log10_rate_constant_per_second": {"r²SCAN+rVV10": [-5.8, -1.2, 1.9], "rev-vdW-DF2": [-2.1, 1.8, 4.5], "optB88-vdW": [-1.4, 2.4, 4.9], "spread": [4.4, 3.6, 3.0]}}}, "fastest_reaction_by_r²SCAN+rVV10_at_250_C": {"equation": "BuSH → SBu* + H*, by S–H scission", "sort": "scission of its S–H bond", "lengths_at_its_top_Å": {"S–H, parting": 1.4}, "bader_charge_of_the_gas's_atoms_at_its_end_e": -0.54, "vibrations": "calculated", "log10_prefactor_per_second_at_250_C": 12.3}, "other_reactions": [{"equation": "BuSH → C₄H₉S* + H*, by C–H scission", "doubts": ["Some of these results are doubtful; see the notes after them."], "notes_on_the_results": {"doubts": ["Its reaction energy is that of a lower form of the product, to which no way was calculated."]}}]}, "Si₃N₄": {"cell": "1.16 nm², 105 atoms before the gas, 1×1 k-points and 510 eV", "whole_molecule": {"held_by": "1 hydrogen bond between its H and the face's N and 1 hydrogen bond between its S and the face's H", "shortest_distances_Å": {"its H to the face's N": 2.03, "its S to the face's H": 2.5}, "bader_charge_of_the_bound_molecule_e": -0.04, "binding_energy_eV": {"r²SCAN+rVV10": -0.77, "rev-vdW-DF2": -0.71, "optB88-vdW": -0.87, "HSE06-D3(BJ)": -0.88, "ωB97M-V": -0.77, "spread": "0.17 eV (22%)"}, "vibrations": "calculated", "desorption": {"log10_prefactor_per_second_at_250_C": 17.4, "log10_rate_constant_per_second": {"r²SCAN+rVV10": [9.4, 10.9, 11.9], "rev-vdW-DF2": [10.1, 11.5, 12.4], "optB88-vdW": [8.2, 9.9, 11.1], "HSE06-D3(BJ)": [8.0, 9.8, 11.0], "ωB97M-V": [9.4, 10.9, 11.9], "spread": [2.1, 1.7, 1.4]}}}, "fastest_reaction_by_r²SCAN+rVV10_at_250_C": {"equation": "NH₂* + BuSH → SBu* + NH₃", "sort": "condensation of its S–H with the face's N–H group", "lengths_at_its_top_Å": {"S–H, parting": 2.42, "H–N, forming": 1.02, "Si–S, forming": 2.84}, "reaction_energy_with_the_by_product_in_the_gas_eV": {"r²SCAN+rVV10": -0.19, "rev-vdW-DF2": -0.22, "optB88-vdW": -0.29, "HSE06-D3(BJ)": -0.34, "ωB97M-V": -0.2, "spread": "0.15 eV (79%)"}, "the_same_with_the_product_settled_to_a_lower_form_which_the_rates_do_not_use_eV": {"r²SCAN+rVV10": -0.32, "rev-vdW-DF2": -0.33, "optB88-vdW": -0.42, "HSE06-D3(BJ)": -0.46, "ωB97M-V": -0.36, "spread": "0.14 eV (44%)"}, "desorption_barrier_of_the_by_product_eV": {"r²SCAN+rVV10": 0.54, "rev-vdW-DF2": 0.51, "optB88-vdW": 0.57, "HSE06-D3(BJ)": 0.56, "ωB97M-V": 0.55, "spread": "0.06 eV (11%)"}, "vibrations": "calculated", "log10_prefactor_per_second_at_250_C": 11.6}, "other_reactions": [{"equation": "BuSH → SBu* + H*, by S–H scission, opening one of the face's Si–N bonds", "notes_on_the_results": {"doubts": ["At 250 °C its product mostly falls back."]}}]}}, "inhibitor_layers": {"Ru(0001)": {"form": "a layer of C₄H₉S from BuSH, held by S–Ru bonds (BuSH → C₄H₉S* + ½ H₂)", "molecules_in_the_cell": 9, "molecules_per_nm2": 5.7, "height_Å": 7.7, "bonds_to_the_face": {"S–Ru": {"for_each_molecule": 2.8, "mean_Å": 2.37}}, "share_of_the_face_hidden_from_above": 0.99, "widest_opening_from_above_Å": 0.2, "widest_opening_with_one_missing_Å": 2.3, "energy_of_adding_the_first_eV": {"r²SCAN+rVV10": -2.93, "rev-vdW-DF2": -2.64, "optB88-vdW": -2.6, "spread": "0.33 eV (11%)"}, "loss_by_heat": {"equation": "C₄H₉S* → C₄H₉* + S*", "doubts": ["Some of these results are doubtful; see the notes after them."], "reaction_energy_eV": {"r²SCAN+rVV10": 0.16, "rev-vdW-DF2": 0.11, "optB88-vdW": 0.09, "spread": "0.07 eV (44%)"}, "vibrations": "calculated and estimated", "log10_rate_of_crossing_its_top_per_molecule_per_second": {"r²SCAN+rVV10": [4.7, 6.3, 7.4], "rev-vdW-DF2": [5.4, 6.8, 7.8], "optB88-vdW": [5.0, 6.5, 7.6], "spread": [0.7, 0.5, 0.4]}, "notes_on_the_results": {"doubts": ["By r²SCAN+rVV10 at 250 °C its product mostly falls back, so its rate of crossing is an upper limit on its decomposing by this path.", "In C₄H₉S* → C₄H₉* + S* nothing was followed to the gas. Its products were reached by no joined path, and may still lie far above their lowest places. So the molecule may decompose nearly as fast as it crosses that top.", "Its reaction energy is that of a lower form of the product, to which no way was calculated.", "The layer is crowded, in that its weakest molecule gains 1.0 eV less than a lone one in r²SCAN+rVV10. Any one molecule's loss can relieve that, so a fast loss may only thin the layer.", "Some states of C₄H₉S* → C₄H₈ + SH* were found at another of the layer's molecules than its first path, so the atoms that are listed for those may be a bystander's."]}}, "loss_by_H₂": {"equation": "C₄H₉S* + H₂ → BuSH + H*", "doubts": ["Some of these results are doubtful; see the notes after them."], "note": "In r²SCAN+rVV10 its top is crossed far faster than this, and the rate is set by the escape of what leaves.", "reaction_energy_with_the_by_product_adsorbed_eV": {"r²SCAN+rVV10": 0.46, "rev-vdW-DF2": 0.58, "optB88-vdW": 0.65, "spread": "0.19 eV (41%)"}, "reaction_energy_with_the_by_product_in_the_gas_eV": {"r²SCAN+rVV10": 1.57, "rev-vdW-DF2": 1.49, "optB88-vdW": 1.74, "spread": "0.25 eV (16%)"}, "vibrations": "calculated", "log10_rate_per_molecule_per_second": {"r²SCAN+rVV10": [-9.5, -5.2, -2.9], "rev-vdW-DF2": [-7.8, -4.5, -2.4], "optB88-vdW": [-10.8, -6.9, -4.3], "spread": [3.0, 2.4, 1.9]}, "notes_on_the_results": {"doubts": ["Another proposed path, which might be lower, came to nothing in DFT.", "A stretch of its way has no located saddle, and a higher one may lie there.", "Its saddle is very loose, or another motion's.", "This is of H₂'s binding. No bound state of the whole molecule was found.", "The layer is crowded, in that its weakest molecule gains 1.0 eV less than a lone one in r²SCAN+rVV10. Any one molecule's loss can relieve that, so a fast loss may only thin the layer."]}}}, "Si₃N₄": {"height_Å": 4.0, "bonds_to_the_face": {"S–Si": {"for_each_molecule": 1.0, "mean_Å": 2.16}}, "share_of_the_face_hidden_from_above": 0.75, "widest_opening_with_one_missing_Å": 5.9, "face's_protons_left_in_the_cell": {"N–H": 9}, "energy_of_adding_the_first_eV": {"r²SCAN+rVV10": -0.42, "rev-vdW-DF2": -0.42, "optB88-vdW": -0.54, "HSE06-D3(BJ)": -0.61, "ωB97M-V": -0.45, "spread": "0.19 eV (45%)"}, "notes_on_the_results": {"doubts": ["By r²SCAN+rVV10 this form wouldn't be taken up in 100 s at 100 Pa and then stay for a second, between 100 and 300 °C, so the layer may not form."]}}}, "precursor_on_a_full_layer": {"Ru(0001)": {"note": "These take the layer as given, though r²SCAN+rVV10 doesn't show it to stay at 150 or 250 or 350 °C.", "whole_molecule": {"held_by": "no bond or hydrogen bond, going by distances", "shortest_distances_Å": {"its O to an inhibitor's H": 2.55}, "height_of_its_Ru_above_the_undisturbed_layer's_highest_heavy_atom_Å": 3.2, "bader_charge_of_the_bound_molecule_e": -0.01, "binding_energy_eV": {"r²SCAN+rVV10": -0.5, "rev-vdW-DF2": -0.39, "optB88-vdW": -0.63, "spread": "0.24 eV (48%)"}, "vibrations": "estimated", "desorption": {"log10_rate_constant_per_second": {"r²SCAN+rVV10": ["at once", "at once", "at once"], "rev-vdW-DF2": ["at once", "at once", "at once"], "optB88-vdW": [12.2, "at once", "at once"]}}}}, "Si₃N₄": "It wasn't calculated, since this layer isn't shown to stay at any of these temperatures, by any of the methods."}, "precursor_on_a_layer_with_one_molecule_missing": {"Si₃N₄": "It wasn't calculated, since this layer isn't shown to stay at any of these temperatures, by any of the methods."}, "comparison": {"about": "These are calculated steps on ideal slabs, and no forecast of whether or where a film grows, even where the methods agree. A rule that we built on such steps called 22 of 50 published cases of selective deposition rightly (44%), where always saying “no selectivity” gets 25. What follows comes from the same states as the rates above. The precursor's uptake is how often an empty site gains it for at least a second. Where the bound molecule stays that long, every collision is assumed to count, less any that a calculated saddle before that state turns back. Otherwise it's the collisions times the chance of its likeliest reaction that leaves its central atom there. It has a range where a product can fall back or carry that atom off, or where the whole molecule, if it ignored its neighbours, would fill most sites but leaves within a second, as the further step that uses that state up takes a second or no time. Where r²SCAN+rVV10 has a by-product leave within that second, its calculated exit is the further step, and gives no range. By our own criterion the inhibitor stays where a lone molecule takes the layer's form within 100 s at 100 Pa, and then can't return to the gas within a second. A form that loses an H to a metal, or an acidic one to a bare metallic nitride's N or a metal's adsorbed O (whose hop to the metal is assumed), stays instead unless it's over 0.2 eV uphill in free energy, with that H adsorbed or gone as H₂ at 0.1 Pa, and always where we lack the H's energy. The layer is then taken to be complete, unless heat removes one of its molecules, or takes one over the top of a scission on a metal (other than a β hydrogen's), within a second, which may only thin it, and the precursor then has no rate. Nor has it where a form that wouldn't last crosses such a top, or loses one of two fragments other than H, sooner than it returns to the gas. Otherwise, where no form stays the surface is taken to be clean, though a few molecules may still break there, and where only another form does, whose layer wasn't calculated, the precursor has no rate. A layer is full by our own cut-off on what a further molecule gains, and a missing molecule's site is as it was before the inhibitor came. Further bonds, cross-links and reactions of a molecule's leftover ligands are left out, and only a few sorts of loss were searched. A form that has given off a by-product is assumed not to return, though on a hydroxylated oxide it might, by taking a neighbouring OH's proton.", "the_inhibitor's_fate": {"Ru(0001)": {"r²SCAN+rVV10": ["thins or decomposes", "thins or decomposes", "thins or decomposes"], "rev-vdW-DF2": ["thins or decomposes", "thins or decomposes", "thins or decomposes"], "optB88-vdW": ["thins or decomposes", "thins or decomposes", "thins or decomposes"]}, "Si₃N₄": {"r²SCAN+rVV10": ["reacts too slowly to stay", "reacts too slowly to stay", "reacts too slowly to stay"], "rev-vdW-DF2": ["reacts too slowly to stay", "reacts too slowly to stay", "reacts too slowly to stay"], "optB88-vdW": ["reacts too slowly to stay", "reacts too slowly to stay", "reacts too slowly to stay"], "HSE06-D3(BJ)": ["reacts too slowly to stay", "reacts too slowly to stay", "reacts too slowly to stay"], "ωB97M-V": ["reacts too slowly to stay", "reacts too slowly to stay", "reacts too slowly to stay"]}}, "log10_of_the_precursor's_uptake_on_Ru(0001)_over_that_on_Si₃N₄": {"without the inhibitor": {"rev-vdW-DF2": [17.5, 15.0, 13.3], "optB88-vdW": [14.2, 12.3, 11.0]}}, "at_250_C": {"the inhibitor": "By r²SCAN+rVV10, on Ru(0001) the inhibitor thins or decomposes, and on Si₃N₄ it reacts too slowly to stay. On Ru(0001) heat breaks up a better-held molecule of the layer in very roughly 10^-6 s (C₄H₉S* → C₄H₉* + S*, +0.2 eV), though its fragments may rejoin. What that leaves can differ from the calculated gap. On Si₃N₄ the inhibitor would react in about 10^4.7 s, so a longer dose or a slightly lower barrier would leave some of it.", "without the inhibitor": "By r²SCAN+rVV10, on Ru(0001) the precursor binds by 4.1 eV and stays, and is assumed to be taken up at every collision, which is an upper limit, as any barrier on its way in is left out. On Si₃N₄ the precursor is taken up by reacting (Ru(dmbd)(CO)₃ → Ru(dmbd)(CO)₂* + CO), at under 10^-10 s⁻¹. Its calculated uptake is at least tenfold faster on Ru(0001) by all 3 methods."}}, "run_times": {"about": "Measured hours of all the calculations that this pair draws on, most of which other records share. A card is a GPU.", "programs": ["dft", "dft", "PET-MAD-S 1.6.0", "dft-python", "simple-dftd3 1.7"], "r²SCAN+rVV10": {"core_hours": 2194.04, "card_hours": 0.61}, "rev-vdW-DF2": {"core_hours": 317.56}, "optB88-vdW": {"core_hours": 305.36}, "HSE06-D3(BJ)": {"core_hours": 0.24, "card_hours": 0.14}, "ωB97M-V": {"core_hours": 0.69, "card_hours": 0.27}, "searches, and other runs": {"core_hours": 1025.84, "card_hours": 0.32}}}